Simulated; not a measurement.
{"formula": "Li2Sc2Pd2PbSn", "space_group": "P-4m2", "property": "band gap", "method": {"name": "HSE06, without phonons or spin–orbit coupling, but for the values that name the coupling", "program": "dft", "known_error": "In our tests on nine compounds of Pd, Pt or Ir without moments, none an oxide, fluoride or chloride, HSE06 missed the measured gap by 0.3 eV on average, either way."}, "notes": ["HSE06's band edges were sought on its k-mesh, at points where the ground state's bands lie at or near their edges, and where its own levels pointed to a narrower gap. So a place that symmetry doesn't fix is usually taken from those bands, and is only rough.", "The change that spin–orbit coupling makes to the gap is from HSE06 made self-consistent with it.", "Coordinates of k are in the reciprocal axes of the conventional cell."], "values": {"band_gap_eV": 0.52, "gap_type": "indirect", "valence_top_at": "near k = (0.21, 0, 0)", "conduction_bottom_at": "Z", "least_direct_gap_eV": 0.67, "least_direct_gap_at": "Γ", "band_gap_with_spin_orbit_eV": 0.53, "least_direct_gap_with_spin_orbit_eV": 0.64}, "structure": {"cell": {"a": 4.625, "c": 6.546}, "sites": [["Li", "2g", 0, 0.5, 0.255], ["Sc", "1a", 0, 0, 0], ["Sc", "1c", 0.5, 0.5, 0.5], ["Pd", "2g", 0, 0.5, 0.7398], ["Pb", "1b", 0.5, 0.5, 0], ["Sn", "1d", 0, 0, 0.5]], "relaxed_in": "r²SCAN", "starting_structure": "a calculated one from the Open Quantum Materials Database"}, "ground_state": {"method": "r²SCAN", "program": "dft", "energy_above_hull_meV_per_atom": 0, "band_gap_eV": 0.42, "band_gap_with_spin_orbit_eV": 0.42, "magnetic_order": "none"}, "notes_on_the_results": {"notes": ["The coupling changes the ground state's gap by at most a third, and on average narrows its direct gaps by under a third of the least one, so the bands are taken not to be inverted by it."]}, "run_times": {"this_property": ["HSE06 single point with band energies (8 atoms, 108 k-points, bands at 5 k-points): 29 s on 16 vCPUs (Intel Xeon).", "HSE06+SOC single point with band energies (8 atoms, 108 k-points, bands at 3 k-points): 2.8 min on 16 vCPUs (Intel Xeon).", "Together these used 53 vCPU-minutes."]}}